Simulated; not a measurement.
{"formula": "Zn2AlSb(OH)12", "space_group": "P-3", "property": "refractive index and optical absorption", "method": {"name": "r²SCAN+rVV10 by independent particles, moved to HSE06's gap, without excitons, local fields, phonons or spin–orbit coupling", "program": "dft", "known_error": "In our tests on 54 crystals with direct gaps over 1.2 eV, it missed the refractive index measured below the gap by 3% on average, while Abbe numbers were about a quarter too high, and absorption near the edge was often only half the measured."}, "notes": ["Local fields would lower the index and the absorption most for light polarised perpendicular to its layers. In our tests on four layered semiconductors, that index less the one within the layers was 0.2 to 0.6 too high, so a large birefringence may be half the real one, and a small one many times too small or of the wrong sign. If p, d or f levels of Sb form a band edge, spin–orbit coupling mixes them, which can brighten a weak or forbidden transition, though not one that parity forbids, and can shrink the spread between polarisations.", "The remaining notes are on the crystal's structure and ground state.", "The gap in r²SCAN+rVV10 is typically 20 to 30% too narrow, by our tests."], "structure": {"cell": {"a": 5.361, "c": 9.74}, "sites": [["Zn", "2d", "1/3", "2/3", 0.0096], ["Al", "1a", 0, 0, 0], ["Sb", "1b", 0, 0, 0.5], ["O", "6g", 0.0045, 0.3071, 0.8983], ["O", "6g", 0.1315, 0.3398, 0.6198], ["H", "6g", 0.0325, 0.3118, 0.7992], ["H", "6g", 0.12, 0.6578, 0.6142]], "relaxed_in": "r²SCAN+rVV10", "starting_structure": "a calculated one from the Materials Project"}, "values": {"refractive_index_at_long_wavelengths": 1.6, "electronic_permittivity": 2.57, "refractive_index_at_589_nm": 1.62, "refractive_index_at_589_nm_by_polarisation": {"across c": 1.62, "along c": 1.61}, "birefringence_at_long_wavelengths": 0.006, "birefringence_at_589_nm": 0.008, "abbe_number": 67, "onset_of_direct_absorption_at_1_per_μm_eV": 5.94, "onset_above_band_gap_eV": 1.14, "onset_of_direct_absorption_at_10_per_μm_eV": 7.39, "direct_absorption_at_589_nm_per_μm": 0, "efficiency_of_an_ideal_solar_cell_0.5_μm_thick_by_direct_absorption_percent": 0.0}, "ground_state": {"method": "r²SCAN+rVV10", "program": "dft", "energy_above_hull_meV_per_atom": 4, "magnetic_order": "none"}, "notes_on_the_results": {"notes": ["Every transition is moved up by 1.47 eV, which makes the least direct gap 5.25 eV, as in HSE06. The band gap in HSE06 is 4.80 eV, and without phonons nothing is absorbed between the two.", "The transition across r²SCAN+rVV10's least direct gap, at Γ, is forbidden or nearly so: its Kane energy 2|p|²/m is under 0.01 eV. The first transition at that point whose mean Kane energy is 1 eV or more lies 1.37 eV higher.", "Direct absorption that is under 1 per μm, but can still matter in a thick piece, begins at the least direct gap of 5.25 eV.", "Some polarisation reaches 1 per μm at 5.90 eV, and at 6.63 eV all of them do, a spread of 0.72 eV. By axis, it is first reached at 5.90 eV across c and 6.63 eV along c. In between, the strongest absorption falls back to 1.8 per μm, at 6.56 eV.", "Up to 12 eV, the mean ε₂, smoothed by 0.1 eV, has a peak of 1.4 at 8.6 eV.", "The onsets share the error of HSE06's gap. In our tests on crystals other than halides to which it gave 4 to 6 eV, HSE06 missed 14 measured band gaps by 0.4 eV on average, nearly always too narrow, and 28 edges of absorption by as much, either way."]}, "run_times": {"this_property": ["HSE06 single point with band energies (28 atoms, 32 k-points, bands at 1 k-point): 19 s on 16 vCPUs (AMD EPYC).", "r²SCAN+rVV10 single point with independent-particle optics (28 atoms, 75 k-points, 126 bands, k·p interpolation between the k-points): 12 s on 16 vCPUs (Intel Xeon).", "r²SCAN+rVV10 single point with independent-particle optics (28 atoms, 75 k-points, 1 k-point for the optics, 41 empty bands): 12 s on 16 vCPUs (Intel Xeon).", "Together these used 11 vCPU-minutes."]}}